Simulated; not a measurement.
{"formula": "W2NI8", "space_group": "P-1", "property": "plasma frequency and Fermi velocity", "method": {"name": "r²SCAN+U+rVV10 (U = 3 eV on W)", "program": "The DFT code and BoltzTraP2 26.3.1", "known_error": "In our tests on 28 metals, its plasma frequencies missed the measured ones by 13% in the median and were mostly too high, most of all in the magnets Fe and FeSn, at 1.7 and 2.6 times the measured."}, "notes": ["BoltzTraP2 interpolated the bands from 811 irreducible k-points. The sums over the Fermi surface are at 300 K, without spin–orbit coupling. The plasma frequency is Drude's, unscreened. All electrons are taken to have one mean free path λ, which isn't calculated. Correlations that make electrons heavier are left out.", "These figures depend on the U, and this method can leave a real Mott insulator metallic.", "These are the figures of the magnetic order that is given, and can change much with that order.", "The remaining notes are on the crystal's structure and ground state.", "The magnetic orders were compared without spin–orbit coupling, which is strong on W, and can change which is lowest.", "r²SCAN+U+rVV10 can choose the wrong magnetic order, or give one to a crystal that really has none."], "caution": "Some of these results are doubtful; see the notes after them.", "structure": {"cell": {"a": 7.166, "b": 7.249, "c": 7.405, "alpha": 90.71, "beta": 97.7, "gamma": 97.56}, "sites": [["W", "2i", 0.041, 0.9119, 0.7777], ["N", "1a", 0, 0, 0], ["I", "2i", 0.1137, 0.7919, 0.409], ["I", "2i", 0.2009, 0.6142, 0.9044], ["I", "2i", 0.308, 0.2923, 0.2965], ["I", "2i", 0.3858, 0.1236, 0.8004]], "relaxed_in": "r²SCAN+U+rVV10 (U = 3 eV on W)", "starting_structure": "a guess, made by putting other elements into another crystal's structure, and relaxing or resizing it with learned potentials"}, "values": {"plasma_frequency_eV": 0.92, "rms_fermi_velocity_1e5_m_per_s": 2.28, "resistivity_times_mean_free_path_1e-16_ohm_m2": 142, "lowest_plasma_frequency_eV": 0.69, "highest_plasma_frequency_eV": 1.09, "resistivity_times_mean_free_path_along_best_axis_1e-16_ohm_m2": 103, "resistivity_times_mean_free_path_along_worst_axis_1e-16_ohm_m2": 231, "spin_polarisation_of_current_percent": 98}, "ground_state": {"method": "r²SCAN+U+rVV10", "program": "dft", "energy_above_hull_meV_per_atom": 105, "magnetic_order": "ferromagnetic"}, "notes_on_the_results": {"notes": ["The plasma frequency is 1.09 eV at 15° from [110], 0.95 at 13° from the normal to the ab plane and 0.69 at 19° from [1−10], with a root mean square of 0.92.", "The resistivity times λ is 103 × 10⁻¹⁶ Ω m² at 16° from [110], 141 at 13° from the normal to the ab plane and 231 at 19° from [1−10], with a harmonic mean of 142.", "The mean plasma frequency is 0.92 eV for the majority spin and 0.10 eV for the minority spin, which add in squares. In these sums the two spins have 0.21 and 0.01 states per eV and atom, with root-mean-square velocities of 2.31 and 1.35 × 10⁵ m/s. With one relaxation time, the current's spin polarisation is 98%, in favour of the majority spin.", "In this method it has few carriers, whose number rests on a slight overlap of the bands, so these figures are only rough.", "The remaining notes are on the crystal's structure and ground state.", "A U works against bonds between atoms of Mo or W, and favours moments in their place. In this crystal, atoms of Mo or W have moments, and their polyhedra share edges or faces. Not all such neighbours really bond. But if these do, their moments, their couplings and the gap may be false, and a form with shorter bonds may be more stable.", "The crystal comes out as a metal with its U, which suits insulators: a U favours moments, and an order of charges or orbitals that would open a gap can be missed."]}, "run_times": {"this_property": ["r²SCAN+U+rVV10 single point with band energies, 6 runs (11 atoms, 280 k-points, spin-polarised): from 69 s (bands at 114 k-points) to 99 s (bands at 406 k-points) on 16 vCPUs (AMD EPYC), summing to 8.4 min.", "BoltzTraP2, band interpolation and Boltzmann transport, 3 runs (11 atoms, 10 bands): from 2 s (114 irreducible k-points) to 4 s (811 irreducible k-points) on 4 vCPUs (Intel Xeon), summing to 9 s.", "Together these used 2.3 vCPU-hours."]}}